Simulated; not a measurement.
{"material": "amorphous In₆₀Al₄₀ oxide", "nominal_atomic_percent": {"Al": 16.0, "In": 24.0, "O": 60.0}, "how_its_cells_were_made": "The learned potential PET-MAD-S 1.6 cooled 6 melts of about 100 atoms (starting temperature 3200 to 3800 K) at 70 to 83 K/ps, with its pressure corrected to DFT's, to 45% of their starting temperature, and then to 300 K in a few ps. VASP, in r²SCAN+rVV10 without spin, then relaxed each glass's atoms and volume at 0 K. Springs kept the hot anions from pairing. So fast a quench leaves more disorder than a real glass has, and the composition may really crystallise or unmix.", "cell": "Number 3 of 6. One cell's values scatter about the glass's.", "atoms_in_the_cell": {"Al": 16, "In": 24, "O": 60}, "structure": {"method": "A learned potential's quench, last relaxed in r²SCAN+rVV10 by our DFT code.", "cubic_cell_side_angstrom": 10.709, "positions_angstrom": {"Al": [[10.17, 1.05, 6.12], [1.79, 2.58, 6.14], [3.38, 2.18, 3.82], [6.69, 7.91, 8.88], [2.11, 0.04, 7.96], [3.53, 4.58, 1.88], [10.06, 9.26, 8.06], [5.32, 1.89, 5.99], [0.54, 6.8, 6.54], [10.36, 8.83, 0.33], [1.31, 4.76, 8.63], [10.48, 1.04, 0.98], [2.71, 1.96, 10.45], [4.03, 4.86, 9.92], [10.34, 6.25, 3.9], [2.95, 5.23, 4.9]], "In": [[6.74, 2.8, 9.04], [10.18, 9.27, 3.39], [2.49, 10.47, 2.09], [10.04, 2.47, 9.4], [0.45, 5.75, 1.01], [0.58, 3.19, 3.26], [6.46, 4.34, 3.96], [8.98, 5.55, 9.16], [5.81, 9.6, 3.89], [5.79, 5.17, 7.03], [5.41, 1.52, 1.63], [2.51, 7.57, 3.43], [7.67, 10.14, 0.1], [8.07, 1.4, 3.5], [4.04, 7.78, 6.69], [2.88, 10.35, 5.22], [8.22, 7.32, 5.91], [9.13, 3.95, 6.18], [7.27, 10.53, 6.78], [4.79, 10.67, 9.12], [4.81, 7.8, 0.86], [8.43, 4.04, 1.52], [7.79, 7.26, 1.94], [2.24, 7.86, 9.27]], "O": [[9.28, 10.59, 7.2], [9.99, 4.83, 2.88], [3.04, 1.18, 8.9], [5.25, 4.23, 8.86], [8.32, 3.54, 10.19], [3.11, 8.55, 1.75], [9.51, 0.24, 4.56], [5.93, 1.43, 7.59], [9.78, 2.13, 2.17], [9.61, 2.3, 7.42], [3.91, 5.75, 6.21], [6.9, 0.01, 2.23], [0.14, 2.61, 5.29], [9.02, 7.56, 3.88], [7.74, 4.32, 7.76], [4.34, 5.75, 0.71], [3.61, 5.73, 3.34], [1.49, 9.5, 3.94], [2.42, 3.58, 4.72], [9.03, 8.95, 1.54], [3.98, 8.84, 9.85], [1.75, 4.43, 1.92], [8.12, 3.14, 4.63], [5.36, 7.07, 8.11], [7.05, 5.39, 2.3], [6.74, 8.05, 10.67], [3.98, 8.61, 4.76], [1.75, 3.44, 7.63], [3.54, 1.63, 5.63], [5.96, 8.04, 2.59], [5.39, 3.54, 5.57], [1.27, 0.76, 6.55], [1.89, 1.55, 3.1], [0.97, 9.7, 8.72], [9.31, 9.02, 9.64], [0.98, 1.81, 10.67], [0.18, 4.35, 9.96], [6.9, 5.83, 5.4], [4.34, 3.18, 2.72], [2.64, 5.7, 9.27], [2.01, 7.59, 7.23], [3.54, 9.93, 7.23], [8.03, 7.1, 8.12], [0.53, 7.23, 2.67], [9.83, 5.79, 5.57], [6.94, 2.75, 2.3], [4.18, 0.43, 3.42], [6.19, 1.1, 10.34], [6.81, 8.87, 5.66], [10.14, 8.19, 6.64], [6.38, 0.78, 5.05], [3.65, 0.79, 0.7], [0.08, 5.78, 7.92], [3.49, 3.46, 0.13], [6.63, 9.67, 8.62], [0.76, 7.53, 10.65], [9.2, 0.86, 10.53], [1.42, 6.28, 4.95], [0.47, 10.16, 1.34], [9.07, 6.03, 0.53]]}}, "density": {"method": "The volume that VASP's r²SCAN+rVV10 gave after the learned potential's quench.", "known_error": "It was 4% from the measured density (root mean square) in 45 oxide glasses and dense films.", "g_per_cm3": 5.61}, "thermal_conductivity": {"method": "Calculated by the harmonic theory of Allen and Feldman, in r²SCAN+rVV10 without spin, by our plane-wave PAW DFT code. That relaxed the cell's atoms again at its volume, to 0.003 eV/Å, and found its force constants by perturbation theory, at 500 eV and Γ. They were interpolated to 4×4×4 wavevectors, with the long-ranged forces of the Born charges. A mode's diffusivity sums its couplings to the others by the heat flux, and we gave that sum's delta function a Gaussian's standard deviation of 1.2 meV, which is four spacings of the lower half of the modes. The modes have Bose–Einstein statistics, and the structure is frozen at every temperature. Anharmonicity, the long free paths of sound waves, any electrons' heat and a film's interfaces are left out.", "known_error": "It usually reads low, and it failed its check on films. For about 55 bulk oxide glasses at room temperature, it gave a median 0.8 of the measured value, and 0.65 to 1.1 for eight in ten. About a quarter of those were measured as diffusivities, which we multiplied by our own heat capacities. For 19 oxide and nitride films the median was 0.8 too, but that range was 0.5 to 1.6, and it predicted the changes between one laboratory's films no better than assuming none. In–Zn and In–Ga–Zn oxides read 0.45 to 0.75, and no oxide of Hf or Zr could be checked. Other temperatures are nearly unchecked, and the cold values can be much lower still, as Si₃N₄'s was at 100 K.", "at_300_k_w_per_m_k": 0.834, "along_x_y_and_z_at_300_k_w_per_m_k": [0.753, 0.902, 0.847], "by_temperature_w_per_m_k": {"100 K": 0.428, "150 K": 0.587, "200 K": 0.7, "250 K": 0.778, "300 K": 0.834, "400 K": 0.903, "500 K": 0.942, "600 K": 0.965}}, "dielectric_response": {"method": "Perturbation theory in r²SCAN+rVV10 by our DFT code, on a shifted 2×2×2 mesh, with the ions' part from the harmonic modes at Γ. One soft mode can dominate that part in a cell.", "known_error": "These weren't themselves checked against measurements. In 356 oxide cells both constants were a median 2% above those of a method in VASP, whose static constant erred by about 25% against measured oxides. That one was 1.6 to 1.8 times too high for five of nine films with much La or Zr, and only 0.4 to 0.6 of the four highest measured constants, those of Nb₂O₅, SrTa₂O₆, LaLuO₃ and a bismuth borate.", "electronic_dielectric_constant": 3.8, "static_dielectric_constant": 12.7, "mean_born_charges_e": {"Al": 2.79, "In": 3.22, "O": -2.03}}, "run_times": ["r²SCAN+rVV10 relaxation, perturbation theory with a field and Allen–Feldman sums in our DFT code (100 atoms): 526 s on 16 vCPUs (AMD EPYC)."]}